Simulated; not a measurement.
{"reaction": "ZrCl3(NEt2) → ZrCl3(NHEt) + C2H4", "what": "Loss of an alkene from NEt2 in trichloro(diethylamido)zirconium, in the gas", "ligands": {"NEt2": "diethylamido", "NHEt": "ethylamido"}, "about": "Each species is calculated as one uncharged molecule in vacuum, in its lowest form found, whatever its form in a real solid, liquid or vapour. Molecules are chosen to fill series, and some have never been made.", "series": ["Loss of an alkene from NEt2 in MCl3(NEt2), in the gas", "Loss of an alkene from X in ZrCl3X, in the gas", "Loss of an alkene from NEt2 in Zr(NEt2)Z3, in the gas"], "method": {"program": "The DFT code, in Gaussian basis sets, with all electrons and scalar relativity (X2C).", "structures": "Shapes, conformers and spins were searched with the learned potential OrbMol-v2. The lowest few of each spin were then relaxed in PBE0-D3(BJ), which also gave the harmonic vibrations. That used x2c-TZVPPall on C and H, and the energies' basis on other atoms.", "energies": "Single points on those structures, each with a search for lower electronic states, in x2c-TZVPPall (quadruple zeta from K on) with added diffuse functions, and with no counterpoise correction. Open shells are unrestricted, and so is a singlet where that lowers it. Each species has the spin that is lowest in ωB97M-V, which is the main method. ωB97M(2) is a double hybrid.", "CCSD(T)": "On restricted Hartree–Fock orbitals, in x2c-TZVPPall, plus MP2's change on going to x2c-QZVPPall with added diffuse functions. Hf to Hg instead have cc-pwCVTZ-PP and cc-pwCVQZ-PP, with core potentials. The valence is correlated, with any shells just under it, and the rest is frozen. It isn't extrapolated to a complete basis.", "thermal_terms": "An ideal gas at 1 bar, of rigid rotors with PBE0-D3(BJ)'s unscaled harmonic vibrations. The entropy of modes under about 100 cm⁻¹ is damped by Grimme's formula. Only one conformer counts, so entropies and free energies of floppy molecules are rough. All the methods share these terms, and the spin–orbit shift.", "charges_and_bond_orders": "Intrinsic charges and spin populations come from the DFT code's own form of intrinsic atomic orbitals, and bond orders are Wiberg–Mayer indices in similar orbitals.", "spin_orbit_coupling": "Its shift is that of self-consistent two-component PBE0, in a triple-zeta basis with spin–orbit core potentials on heavy atoms. A light degenerate radical has its first-order lowering instead, and a free F, Cl or Br atom has its hydride's shift plus that lowering (an atom's from the DFT code's built-in PBE atom)."}, "check_against_measurements": "This kind of step is unchecked, as the check had no such case. On 16 measured enthalpies of reductive elimination (of H2, CH4, SiH4 or a halogen, mostly from groups 13 and 14), ωB97M-V is off by a mean of 11 kJ/mol (3.7%), and passes the marks that were set beforehand.", "check_of_the_search": "Of 139 random reactions that were searched again, with 2.5 times the effort and other random starts, 0 of 263 species and 2 of 32 saddles came out over 4 kJ/mol lower. The largest fall in a barrier was 41 kJ/mol (13%). The reaction enthalpies moved by a mean of 0.1 kJ/mol (0.04%). That leaves out 1 whose repeat hadn't ended.", "products_less_reactants": {"enthalpy_at_298_K_kJ_per_mol": {"ωB97M-V": 83.4, "PBE0-D3(BJ)": 98.1, "r²SCAN-D4": 88.7, "ωB97M(2)": 88.7, "CCSD(T)": 84.0}, "agreement": "The 5 values agree on its sign. They span 15 kJ/mol, or 18% of ωB97M-V's.", "its_parts_kJ_per_mol": {"ωB97M-V electronic energy": 95.1, "spin–orbit shift": 0.0, "PBE0-D3(BJ) zero-point energy": -15.1, "heating to 298 K": 3.4}, "PBE0-D3(BJ)_entropy_at_298_K_J_per_mol_K": 170, "ωB97M-V_Gibbs_energy_at_1_bar_kJ_per_mol": {"298 K": 33, "500 K": -3, "700 K": -39}, "D3(BJ)_dispersion's_part_of_PBE0's_value_kJ_per_mol": 15.4}, "barrier": {"path": "One step, in the reactant's spin, in which a hydrogen moves from the alkyl group's second carbon to the ligand's donor atom, whose bond to that group breaks. No other mechanism was searched, and one may be faster.", "search": "It's the lowest found in 24 tries with the learned potential OrbMol-v2, refined in PBE0-D3(BJ). It was followed downhill to both sides in PBE0-D3(BJ) too.", "check_against_measurements": "This kind of step is unchecked, as the check had no such case. A check on 9 measured activation energies (of β-hydride elimination from alkyls of B, Al and Ga, and of the decay of SiH4, Si2H6 and GeH4) missed its marks, as only 5 gave a saddle in PBE0. With ωB97M-V added for such saddles, 9 of the same cases give one, and ωB97M-V is off by a mean of 10 kJ/mol (6.3%), and most on Si2H6, whose saddle lies under its products. Its changes between like molecules are 83% off, and too few are clear for a verdict.", "from_the_separate_reactants_to_the_saddle_without_tunnelling": {"enthalpy_at_298_K_kJ_per_mol": {"ωB97M-V": 308.5, "PBE0-D3(BJ)": 300.5, "r²SCAN-D4": 282.3, "ωB97M(2)": 305.4, "CCSD(T)": 304.4}, "agreement": "The 5 values agree on its sign. They span 26 kJ/mol, or 8% of ωB97M-V's.", "its_parts_kJ_per_mol": {"ωB97M-V electronic energy": 330.6, "spin–orbit shift": 0.0, "PBE0-D3(BJ) zero-point energy": -22.9, "heating to 298 K": 0.7}, "PBE0-D3(BJ)_entropy_at_298_K_J_per_mol_K": 5, "ωB97M-V_Gibbs_energy_at_1_bar_kJ_per_mol": {"298 K": 307, "500 K": 305, "700 K": 303}, "D3(BJ)_dispersion's_part_of_PBE0's_value_kJ_per_mol": -1.9}, "saddle_in_PBE0-D3(BJ)": {"imaginary_wavenumber_cm⁻¹": 1707, "breaking": [{"bond": "C–H", "length_Å": 1.292, "order": 0.47}, {"bond": "N–C", "length_Å": 2.274, "order": 0.33}], "forming": [{"bond": "N–H", "length_Å": 1.528, "order": 0.26}], "moving_hydrogen's_intrinsic_charge_e": 0.3, "centre's_intrinsic_charge_e": 1.25, "atoms_Å": "Zr 0.000 0.000 0.000; Cl -1.808 -1.460 -0.412; Cl 1.073 -0.333 2.097; Cl 1.590 0.019 -1.751; C 0.399 3.148 2.165; C 1.055 3.043 0.940; N -0.664 1.797 0.125; C -1.568 2.789 -0.391; C -3.018 2.338 -0.335; H -0.185 4.036 2.372; H 0.791 2.598 3.011; H -0.364 2.321 1.529; H 0.891 3.744 0.132; H 1.845 2.318 0.790; H -1.299 3.031 -1.426; H -1.470 3.726 0.183; H -3.676 3.119 -0.721; H -3.310 2.117 0.693; H -3.167 1.434 -0.927"}}, "rates": {"method": "Transition-state theory for this one path, with no tunnelling or recrossing. It's capped where the step or its reverse would outrun the collisions of hard spheres 5 Å across. It's the forward rate alone, in the high-pressure limit, so a small molecule at a reactor's pressure can be far slower, and a surface far faster. The rates aren't checked against measurements, and an error of 10 kJ/mol changes one 8-fold at 300 °C. The methods share their entropies, whose error can be tenfold too, and isn't in the spread.", "200 °C": {"log10_of_the_rate_per_s": {"ωB97M-V": -20.7, "PBE0-D3(BJ)": -19.8, "r²SCAN-D4": -17.8, "ωB97M(2)": -20.4, "CCSD(T)": -20.3}, "spread_across_methods_in_powers_of_ten": 2.9, "in_ωB97M-V": {"set_by": "the saddle", "ΔH_kJ_per_mol": 310, "log10_of_the_prefactor_of_exp(−ΔH/RT)_per_s": 13.5}}, "300 °C": {"log10_of_the_rate_per_s": {"ωB97M-V": -14.7, "PBE0-D3(BJ)": -13.9, "r²SCAN-D4": -12.3, "ωB97M(2)": -14.4, "CCSD(T)": -14.3}, "spread_across_methods_in_powers_of_ten": 2.4, "in_ωB97M-V": {"set_by": "the saddle", "ΔH_kJ_per_mol": 310, "log10_of_the_prefactor_of_exp(−ΔH/RT)_per_s": 13.6}}, "400 °C": {"log10_of_the_rate_per_s": {"ωB97M-V": -10.4, "PBE0-D3(BJ)": -9.8, "r²SCAN-D4": -8.3, "ωB97M(2)": -10.1, "CCSD(T)": -10.1}, "spread_across_methods_in_powers_of_ten": 2.0, "in_ωB97M-V": {"set_by": "the saddle", "ΔH_kJ_per_mol": 311, "log10_of_the_prefactor_of_exp(−ΔH/RT)_per_s": 13.7}}}, "species": [{"species": "ZrCl3(NEt2)", "name": "trichloro(diethylamido)zirconium", "formula": "C4H10Cl3NZr", "spin": "singlet", "starts_relaxed": {"by the learned potential": 32, "by DFT, until clearly higher": 3}, "in_PBE0-D3(BJ)": {"bonds_to_the_centre": [{"ligand": "Cl", "count": 2, "distances_Å": {"Zr–Cl": 2.357}, "bond_order": 0.94, "relaxed_force_constant_N_per_m": 217, "ligand's_intrinsic_charge_e": -0.4}, {"ligand": "Cl", "count": 1, "distances_Å": {"Zr–Cl": 2.343}, "bond_order": 1.01, "relaxed_force_constant_N_per_m": 227, "ligand's_intrinsic_charge_e": -0.36}, {"ligand": "NEt2", "count": 1, "distances_Å": {"Zr–N": 1.967}, "bond_order": 1.15, "relaxed_force_constant_N_per_m": 366, "ligand's_intrinsic_charge_e": -0.13}], "angles_degrees": {"Cl–Zr–Cl": [111, 112, 113], "Cl–Zr–N": [107]}, "centre's_charge_e": {"intrinsic": 1.29, "Bader": 2.36}, "dipole_moment_D": 4.12, "highest_filled_level_eV": -7.38, "orbital_gap_eV": 5.49, "zero_point_energy_kJ_per_mol": 373.8, "entropy_at_298_K_J_per_mol_K": 499, "strongest_harmonic_infrared_bands_[cm⁻¹,km/mol]": [[365, 52], [400, 100], [409, 113], [1225, 62], [3136, 74]], "atoms_Å": "Zr 0.000 0.000 0.000; Cl -2.082 -0.186 -1.089; Cl 1.690 0.575 -1.541; Cl -0.088 1.463 1.828; C -0.362 -3.348 2.459; C 0.670 -2.314 2.043; N 0.448 -1.777 0.714; C 0.540 -2.698 -0.411; C 1.920 -3.296 -0.613; H -1.369 -2.932 2.406; H -0.326 -4.237 1.827; H -0.176 -3.667 3.486; H 1.676 -2.745 2.103; H 0.652 -1.477 2.743; H 0.262 -2.151 -1.329; H -0.221 -3.481 -0.322; H 2.209 -3.922 0.233; H 2.665 -2.509 -0.732; H 1.932 -3.921 -1.507"}}, {"species": "ZrCl3(NHEt)", "name": "trichloro(ethylamido)zirconium", "formula": "C2H6Cl3NZr", "spin": "singlet", "starts_relaxed": {"by the learned potential": 24, "by DFT, until clearly higher": 2}, "in_PBE0-D3(BJ)": {"bonds_to_the_centre": [{"ligand": "Cl", "count": 2, "distances_Å": {"Zr–Cl": 2.35}, "bond_order": 0.96, "relaxed_force_constant_N_per_m": 222, "ligand's_intrinsic_charge_e": -0.39}, {"ligand": "Cl", "count": 1, "distances_Å": {"Zr–Cl": 2.337}, "bond_order": 1.02, "relaxed_force_constant_N_per_m": 232, "ligand's_intrinsic_charge_e": -0.36}, {"ligand": "NHEt", "count": 1, "distances_Å": {"Zr–N": 1.974}, "bond_order": 1.17, "relaxed_force_constant_N_per_m": 357, "ligand's_intrinsic_charge_e": -0.19}], "angles_degrees": {"Cl–Zr–Cl": [109, 113], "Cl–Zr–N": [106, 107, 108]}, "centre's_charge_e": {"intrinsic": 1.32, "Bader": 2.38}, "dipole_moment_D": 3.46, "highest_filled_level_eV": -7.8, "orbital_gap_eV": 5.74, "zero_point_energy_kJ_per_mol": 224.6, "entropy_at_298_K_J_per_mol_K": 451, "strongest_harmonic_infrared_bands_[cm⁻¹,km/mol]": [[403, 89], [417, 120], [514, 102], [650, 89], [3049, 51]], "atoms_Å": "Zr 0.000 0.000 0.000; Cl 1.987 0.956 -0.812; Cl 0.358 -0.752 2.197; Cl -1.858 1.402 -0.207; C 1.258 -2.760 -2.615; C 0.707 -2.617 -1.210; N -0.330 -1.599 -1.110; H 1.679 -1.814 -2.960; H 0.471 -3.058 -3.311; H 2.041 -3.520 -2.647; H 0.326 -3.575 -0.842; H 1.523 -2.344 -0.528; H -1.144 -1.803 -1.675"}}, {"species": "C2H4", "name": "ethylene", "formula": "C2H4", "smiles": "C=C", "spin": "singlet"}], "run_times": ["search over shapes, conformers and spins, with the learned potential OrbMol-v2, 3 runs (6 to 19 atoms): 14 to 160 s each on 4 vCPUs (AMD EPYC).", "PBE0-D3(BJ) relaxations and vibrations, in the DFT code, 2 runs (13 to 19 atoms): 210 to 603 s each on 8 vCPUs (AMD EPYC).", "single points in four functionals, with PBE0's charges and bond orders, in the DFT code, 3 runs (13 to 19 atoms): 124 to 222 s each on 8 vCPUs (AMD EPYC).", "PBE0-D3(BJ) relaxations and vibrations, in the DFT code (6 atoms): 10 s on 4 vCPUs (AMD EPYC).", "single points in four functionals, with PBE0's charges and bond orders, in the DFT code (6 atoms): 17 s on 4 vCPUs (AMD EPYC).", "PBE0 single points without and with spin–orbit coupling, in the DFT code, 2 runs (19 atoms): 26 to 29 s each on 8 vCPUs (AMD EPYC).", "CCSD(T) in a triple-zeta basis, and MP2 in a quadruple-zeta one, in the DFT code, 2 runs (19 atoms): 538 to 749 s each on 32 vCPUs (AMD EPYC).", "PBE0 single points without and with spin–orbit coupling, in the DFT code, 2 runs (6 to 13 atoms): 3 to 23 s each on 4 vCPUs (AMD EPYC).", "CCSD(T) in a triple-zeta basis, and MP2 in a quadruple-zeta one, in the DFT code (13 atoms): 257 s on 16 vCPUs (AMD EPYC).", "CCSD(T) in a triple-zeta basis, and MP2 in a quadruple-zeta one, in the DFT code (6 atoms): 5 s on 4 vCPUs (AMD EPYC).", "search for the saddle point, with the learned potential OrbMol-v2 (19 atoms): 331 s on 4 vCPUs (AMD EPYC).", "PBE0-D3(BJ) saddle search and vibrations, in the DFT code (19 atoms): 1,252 s on 8 vCPUs (AMD EPYC)."]}